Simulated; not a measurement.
{"series": "The ions of Hf(NEtMe)ₙ, in the gas", "what_changes": "the number of NEtMe ligands, n", "about": "These values are gathered from the members' own records, and the series may have further members that aren't given here. A pair of members is compared in the methods that have both. The methods disagree on it if two put it in opposite orders, each by more than any stated margin, and it's otherwise too close to tell if one is within that margin. Signs are counted likewise. A percentage is null where the mean size is within the margin. Agreement between methods doesn't show that they're right.", "quantities": [{"quantity": "the vertical ionisation energy, in eV", "methods_and_checks": ["Single points in PySCF, in a triple-zeta basis with diffuse functions (quadruple zeta for CCSD(T)), on ωB97X-D3(BJ) structures, with a shared spin–orbit shift and, unless the value is vertical, zero-point energy. A member may never have been made. The check that follows covers only the members that are marked as within it. On 24 measured vertical ionisation energies of transition metals' compounds (d⁰ and d¹⁰ halides and oxides, metallocenes and two carbonyls), ωB97M-V is off by a mean of 0.22 eV (2.3%), which passes the limit of 5% that was set beforehand, as do its trends."], "members": [{"member": "Hf(NEtMe)", "note": "In the reference determinant of CCSD(T), Hf(NEtMe)⁺ at the neutral's structure is a mixture of spins (⟨S²⟩ is 0.48, against 0.00 for a pure singlet), which makes CCSD(T) and B2GP-PLYP-D3(BJ) less sure.", "ωB97M-V": 5.97, "PBE0-D3(BJ)": 5.94, "r²SCAN-D4": 5.91, "B2GP-PLYP-D3(BJ)": 5.92, "CCSD(T)": 5.96}, {"member": "Hf(NEtMe)2", "ωB97M-V": 6.1, "PBE0-D3(BJ)": 5.81, "r²SCAN-D4": 5.66, "B2GP-PLYP-D3(BJ)": 5.9}, {"member": "Hf(NEtMe)3", "ωB97M-V": 5.3, "PBE0-D3(BJ)": 5.31, "r²SCAN-D4": 5.33, "B2GP-PLYP-D3(BJ)": 5.22}, {"member": "Hf(NEtMe)4", "ωB97M-V": 7.4, "PBE0-D3(BJ)": 6.93, "r²SCAN-D4": 6.58, "B2GP-PLYP-D3(BJ)": 7.35}], "agreement": {"margin": 0.05, "all methods": {"on_each_member's_sign": {"agree": 4, "disagree": 0}, "on_each_pair's_order": {"agree": 5, "disagree": 1}}, "PBE0-D3(BJ) against ωB97M-V": {"on_each_member's_sign": {"agree": 4, "disagree": 0}, "on_each_pair's_order": {"agree": 5, "disagree": 1}, "mean_difference": -0.195, "mean_absolute_difference_as_percent_of_the_mean_size": 3.2, "mean_absolute_difference_in_changes_between_members_as_percent_of_their_mean_size": 26.4}, "r²SCAN-D4 against ωB97M-V": {"on_each_member's_sign": {"agree": 4, "disagree": 0}, "on_each_pair's_order": {"agree": 5, "disagree": 1}, "mean_difference": -0.322, "mean_absolute_difference_as_percent_of_the_mean_size": 5.5, "mean_absolute_difference_in_changes_between_members_as_percent_of_their_mean_size": 45.6}, "B2GP-PLYP-D3(BJ) against ωB97M-V": {"on_each_member's_sign": {"agree": 4, "disagree": 0}, "on_each_pair's_order": {"agree": 5, "disagree": 0, "too_close_to_tell": 1}, "mean_difference": -0.095, "mean_absolute_difference_as_percent_of_the_mean_size": 1.5, "mean_absolute_difference_in_changes_between_members_as_percent_of_their_mean_size": 7.5}}}, {"quantity": "the adiabatic ionisation energy, in eV", "methods_and_checks": ["Single points in PySCF, in a triple-zeta basis with diffuse functions (quadruple zeta for CCSD(T)), on ωB97X-D3(BJ) structures, with a shared spin–orbit shift and, unless the value is vertical, zero-point energy. A member may never have been made. Each ion has the lowest form that any start reached. Other isomers weren't searched for, and may lie lower. The check that follows covers only the members that are marked as within it. On 23 measured adiabatic ionisation energies of transition metals' compounds (small oxides, carbonyls, Cp compounds and three monofluorides), ωB97M-V is off by a mean of 0.22 eV (2.9%), which passes the limit of 5% that was set beforehand, as do its trends."], "members": [{"member": "Hf(NEtMe)", "note": "In the reference determinant of CCSD(T), Hf(NEtMe)⁺ is a mixture of spins (⟨S²⟩ is 0.47, against 0.00 for a pure singlet), which makes CCSD(T) less sure.", "ωB97M-V": 5.82, "PBE0-D3(BJ)": 5.81, "r²SCAN-D4": 5.79, "B2GP-PLYP-D3(BJ)": 5.74, "CCSD(T)": 5.89}, {"member": "Hf(NEtMe)2", "note": "Hf(NEtMe)2⁺ has 2 new Hf–C contacts at a bonding distance (2.64 Å). So this value isn't comparable with an intact ion's.", "ωB97M-V": 5.32, "PBE0-D3(BJ)": 5.07, "r²SCAN-D4": 4.83, "B2GP-PLYP-D3(BJ)": 5.25}, {"member": "Hf(NEtMe)3", "note": "Hf(NEtMe)3⁺ has 2 new Hf–C contacts at a bonding distance (2.69 Å). So this value isn't comparable with an intact ion's.", "ωB97M-V": 4.81, "PBE0-D3(BJ)": 4.81, "r²SCAN-D4": 4.82, "B2GP-PLYP-D3(BJ)": 4.74}, {"member": "Hf(NEtMe)4", "ωB97M-V": 6.86, "PBE0-D3(BJ)": 6.66, "r²SCAN-D4": 6.5, "B2GP-PLYP-D3(BJ)": 6.81}], "agreement": {"margin": 0.05, "all methods": {"on_each_member's_sign": {"agree": 4, "disagree": 0}, "on_each_pair's_order": {"agree": 5, "disagree": 0, "too_close_to_tell": 1}}, "PBE0-D3(BJ) against ωB97M-V": {"on_each_member's_sign": {"agree": 4, "disagree": 0}, "on_each_pair's_order": {"agree": 6, "disagree": 0}, "mean_difference": -0.115, "mean_absolute_difference_as_percent_of_the_mean_size": 2.0, "mean_absolute_difference_in_changes_between_members_as_percent_of_their_mean_size": 14.1}, "r²SCAN-D4 against ωB97M-V": {"on_each_member's_sign": {"agree": 4, "disagree": 0}, "on_each_pair's_order": {"agree": 5, "disagree": 0, "too_close_to_tell": 1}, "mean_difference": -0.218, "mean_absolute_difference_as_percent_of_the_mean_size": 3.9, "mean_absolute_difference_in_changes_between_members_as_percent_of_their_mean_size": 27.5}, "B2GP-PLYP-D3(BJ) against ωB97M-V": {"on_each_member's_sign": {"agree": 4, "disagree": 0}, "on_each_pair's_order": {"agree": 6, "disagree": 0}, "mean_difference": -0.0675, "mean_absolute_difference_as_percent_of_the_mean_size": 1.2, "mean_absolute_difference_in_changes_between_members_as_percent_of_their_mean_size": 1.4}}}, {"quantity": "the adiabatic electron affinity, in eV", "methods_and_checks": ["Single points in PySCF, in a triple-zeta basis with diffuse functions (quadruple zeta for CCSD(T)), on ωB97X-D3(BJ) structures, with a shared spin–orbit shift and, unless the value is vertical, zero-point energy. A member may never have been made. Each ion has the lowest form that any start reached. Other isomers weren't searched for, and may lie lower. The check that follows covers only the members that are marked as within it. On 36 measured adiabatic electron affinities of transition metals' compounds (mostly oxides and carbonyls, with only two halides), ωB97M-V is off by a mean of 0.20 eV (9.8%), which passes the limit of 12% that was set beforehand, as do its trends."], "members": [{"member": "Hf(NEtMe)", "note": "The lowest form found of Hf(NEtMe)⁻ doesn't hold its electron in ωB97M-V."}, {"member": "Hf(NEtMe)2", "note": "Hf(NEtMe)2⁻ holds its electron so weakly that more diffuse functions might bind it markedly more.", "ωB97M-V": 0.02, "PBE0-D3(BJ)": 0.16, "r²SCAN-D4": 0.36, "B2GP-PLYP-D3(BJ)": -0.02}, {"member": "Hf(NEtMe)3", "note": "Hf(NEtMe)3⁻ holds its electron so weakly that more diffuse functions might bind it markedly more.", "ωB97M-V": 0.07, "PBE0-D3(BJ)": 0.03, "r²SCAN-D4": 0.03, "B2GP-PLYP-D3(BJ)": 0.14}, {"member": "Hf(NEtMe)4", "note": "In ωB97M-V the anion lies above the neutral and a free electron, so it's at best metastable. Hf(NEtMe)4⁻ holds its electron so weakly that more diffuse functions might bind it markedly more.", "ωB97M-V": -0.73, "PBE0-D3(BJ)": -0.66, "r²SCAN-D4": -0.57, "B2GP-PLYP-D3(BJ)": -0.84}], "agreement": {"margin": 0.05, "all methods": {"on_each_member's_sign": {"agree": 1, "disagree": 0, "too_close_to_tell": 2}, "on_each_pair's_order": {"agree": 2, "disagree": 1}}, "PBE0-D3(BJ) against ωB97M-V": {"on_each_member's_sign": {"agree": 1, "disagree": 0, "too_close_to_tell": 2}, "on_each_pair's_order": {"agree": 2, "disagree": 0, "too_close_to_tell": 1}, "mean_difference": 0.0567, "mean_absolute_difference_as_percent_of_the_mean_size": 30.5, "mean_absolute_difference_in_changes_between_members_as_percent_of_their_mean_size": 22.5}, "r²SCAN-D4 against ωB97M-V": {"on_each_member's_sign": {"agree": 1, "disagree": 0, "too_close_to_tell": 2}, "on_each_pair's_order": {"agree": 2, "disagree": 0, "too_close_to_tell": 1}, "mean_difference": 0.153, "mean_absolute_difference_as_percent_of_the_mean_size": 65.9, "mean_absolute_difference_in_changes_between_members_as_percent_of_their_mean_size": 47.5}, "B2GP-PLYP-D3(BJ) against ωB97M-V": {"on_each_member's_sign": {"agree": 2, "disagree": 0, "too_close_to_tell": 1}, "on_each_pair's_order": {"agree": 2, "disagree": 0, "too_close_to_tell": 1}, "mean_difference": -0.0267, "mean_absolute_difference_as_percent_of_the_mean_size": 26.8, "mean_absolute_difference_in_changes_between_members_as_percent_of_their_mean_size": 22.5}}}, {"quantity": "the peak of the total cross section for ionisation by electrons, in Å²", "methods_and_checks": ["The binary-encounter-Bethe (BEB) model, on PySCF's Hartree–Fock orbitals with its threshold moved to DFT's ionisation energy, or on G₀W₀'s levels from ωB97X-D3(BJ). Both have core potentials beyond Ne. On 1 measured peak cross section of a transition metal's compound, BEB on Hartree–Fock's levels is off by 0.30 Å² (2.0%), but that is too few to judge."], "members": [{"member": "Hf(NEtMe)", "BEB on Hartree–Fock's levels": 16.9, "BEB on G₀W₀'s levels": 18.8}, {"member": "Hf(NEtMe)2", "BEB on Hartree–Fock's levels": 26.2, "BEB on G₀W₀'s levels": 29.8}, {"member": "Hf(NEtMe)3", "BEB on Hartree–Fock's levels": 35.7, "BEB on G₀W₀'s levels": 41.3}, {"member": "Hf(NEtMe)4", "BEB on Hartree–Fock's levels": 45.9, "BEB on G₀W₀'s levels": 52.8}], "agreement": {"BEB on G₀W₀'s levels against BEB on Hartree–Fock's levels": {"on_each_member's_sign": {"agree": 4, "disagree": 0}, "on_each_pair's_order": {"agree": 6, "disagree": 0}, "mean_difference": 4.5, "mean_absolute_difference_as_percent_of_the_mean_size": 14.4, "mean_absolute_difference_in_changes_between_members_as_percent_of_their_mean_size": 17.6}}}, {"quantity": "the mean static electronic polarisability, in Å³", "methods_and_checks": ["ωB97M-V without its VV10 term, in PySCF, with all electrons in x2c-TZVPPall and diffuse functions. The polarisability is the electronic part alone, from the dipole in small static fields. The check that follows covers only the members that are marked as within it. On 16 measured polarisabilities (of hydrides, halides, three metallocenes and OsO4), ωB97M-V is off by a mean of 0.31 Å³ (3.6%), which passes the limit of 6% that was set beforehand, as do its trends."], "members": [{"member": "Hf(NEtMe)", "ωB97M-V": 20.6}, {"member": "Hf(NEtMe)2", "ωB97M-V": 25.8}, {"member": "Hf(NEtMe)3", "ωB97M-V": 29.2}, {"member": "Hf(NEtMe)4", "ωB97M-V": 34.1}]}]}